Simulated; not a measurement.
{"formula": "Co2Al5", "space_group": "P6_3/mmc", "property": "vacancy", "of": {"defect": "Al vacancy", "site": ["Al", "12k", 0.1939, 0.3878, 0.0609], "ends_as": "Co on Al's site beside a vacancy of Co", "charge": 0}, "method": {"name": "r²SCAN supercell, relaxed in a fixed cell", "program": "dft", "known_error": "In 25 pure metals the vacancy's energy was 0.3 eV from the measured one on average and up to 1.1 eV off; no alloy or metallic compound was checked, and of magnetic compounds only two oxides, whose O vacancies were 0.3 and 0.9 eV too high."}, "notes": ["It is in a supercell of 84 atoms that repeats every 10.7 Å.", "In the compound the chemical potential of Al is at most its element's, and wherever it is lower, the vacancy costs less by as much.", "An element's sites are numbered in the order in which the structure lists them."], "caution": "Some of these results are doubtful; see the notes after them.", "values": {"formation_energy_with_its_atom_put_in_its_element_eV": 1.79, "the_same_with_no_atom_moved_eV": 2.75, "element_as": "fcc Al (space group Fm-3m)", "change_of_net_moment_muB": null}, "structure": {"cell": {"a": 7.613, "c": 7.519}, "sites": [["Co", "2c", "1/3", "2/3", 0.25], ["Co", "6h", 0.8731, 0.7462, 0.25], ["Al", "2a", 0, 0, 0], ["Al", "6h", 0.5318, 0.0636, 0.25], ["Al", "12k", 0.1939, 0.3878, 0.0609]], "relaxed_in": "r²SCAN", "starting_structure": "a measured one from the Crystallography Open Database"}, "ground_state": {"method": "r²SCAN", "program": "dft", "energy_above_hull_meV_per_atom": 0, "magnetic_order": "none"}, "notes_on_the_results": {"notes": ["Of the sites that DFT relaxed, the cheapest is Al3.", "Relaxing moves the nearest atoms: 4 Co by between 2.11 Å inwards and 0.10 Å outwards; 5 Al by 0.08 Å inwards on average. One Co atom moves into the empty site and leaves its own, so the defect is an antisite beside a vacancy of Co. The distances that shorten by 0.4 Å or more, to under 3.6 Å, are 1 Co–Co from 4.64 to 2.70 Å, 1 Al–Co from 4.78 to 2.69 Å, 2 Al–Co from 4.48 to 2.73 Å, 2 Co–Co from 3.84 to 2.80 Å and 2 Al–Co from 4.16 to 2.77 Å.", "A learned potential (PET-OMat) gave DFT its first guesses. It also pushed the atoms around this vacancy to look for other minima, and the lowest that it reached in that way led DFT to the form that counts. Such a search can miss a still lower one. Also relaxed: Al2, 0.53 eV higher (its largest move is Co's 0.13 Å); Al3 from its first guess, 0.62 eV higher (its largest move is Al's 0.15 Å); Al1, 0.75 eV higher (its largest move is Al's 0.20 Å).", "It came out with a moment of 1.7 μB, which isn't settled, since r²SCAN gives false moments to some non-magnetic metals."]}, "run_times": {"this_property": ["The learned potential PET-OMat, relaxations of a supercell with a vacancy (83 atoms, 3 defect positions): 44 s on 16 vCPUs (AMD EPYC).", "r²SCAN relaxation in a fixed cell, 7 runs (3×3×3 k-mesh): from 69 s (83 atoms, 4 steps) to 43 min (83 atoms, spin-polarised, 5 steps) on 16 vCPUs, summing to 98 min.", "r²SCAN single point, 12 runs: from 90 s (28 atoms, 525 k-points) to 50 min (83 atoms, 3×3×3 k-mesh, spin-polarised) on 16 vCPUs, summing to 3.8 h.", "r²SCAN single point (28 atoms, 81 k-points): 29 s on 4 vCPUs (Intel Xeon).", "r²SCAN single point (83 atoms, 175 k-points, spin-polarised): 72 min on 32 vCPUs (AMD EPYC).", "Together these used 126 vCPU-hours.", "Its runs, timed or not, include those on the perfect crystal, but not any shared ones behind its element's energy."]}}